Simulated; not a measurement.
{"formula": "GeO2", "space_group": "P3_121", "property": "lattice thermal conductivity", "of": {"temperature_K": 300}, "method": {"name": "the phonons' Boltzmann equation with three-phonon, four-phonon and isotope scattering, and wave-like tunnelling between branches, on forces from r²SCAN", "program": "The DFT code, phono3py 4.13 and FourPhonon 1.3, with our own scripts for the force constants", "known_error": "In our test of r²SCAN near 300 K on 44 crystals that are bonded in three dimensions, it lay typically 13% above single crystals' measured values and 50% above polycrystals', and one in ten was off by a factor of 2."}, "notes": ["The conductivity is a mean over directions, for the perfect lattice as it is at 0 K, whether or not that survives to this temperature.", "The force constants were fitted to the forces in 158 randomly displaced supercells, with Born charges found by perturbation theory with r²SCAN.", "The strongest bonds set the cubic forces' share, which says little of a loosely held atom.", "The carriers' medians are weighted by the heat that each mode carries, and that of the free path needn't be the product of the other two. These medians follow whichever modes still carry the heat, so more scattering can raise them.", "The carriers' speed along a direction is only its part that way, and the figures that name no direction are of the mean.", "Branches are counted from the lowest at each wavevector.", "The phonons' mesh has 1,089 wavevectors, and a listed mode's share of the heat is that of all its equivalent wavevectors together. The modes nearest Γ also stand for the longer waves that the mesh misses, so their shares, and those of the lowest frequencies, depend on the mesh. The four-phonon rates are sampled at random, so the lifetime and share of a mode that is scattered mostly that way can be far off.", "Tunnelling between branches is in the conductivity, and is left out of the shares of the heat and of the medians. Tunnelling isn't calculated again for any figure in grains, with one isotope or without four-phonon scattering.", "The grains' walls are taken to scatter every phonon.", "Wavevectors q are in the reciprocal axes of the conventional cell.", "The remaining notes are on the crystal's structure and ground state.", "A real form can lie above another if it is made at high pressure or temperature. DFT can also misrank two forms, as r²SCAN puts rutile above anatase, and hcp Co above bcc.", "The gap in r²SCAN is typically 20 to 30% too narrow, by our tests."], "values": {"conductivity_W_per_m_K": 7.2, "conductivity_by_axis_W_per_m_K": {"a": 5.2, "b": 5.2, "c": 11}, "isotopically_pure_conductivity_W_per_m_K": 7.3, "conductivity_in_100_nm_grains_W_per_m_K": 4.9, "lattice_thermal_diffusivity_mm2_per_s": 3.4, "isochoric_heat_capacity_MJ_per_m3_K": 2.13, "heat_carriers": {"median_free_path_nm": 36, "median_speed_km_per_s": 2.6, "median_lifetime_ps": 12, "percent_of_heat_capacity_that_carries_half_the_heat": 1.6}, "heat_carriers_along_the_best_direction": {"median_speed_km_per_s": 2.3, "median_lifetime_ps": 12, "percent_of_heat_capacity_that_carries_half_the_heat": 1.0}, "heat_carriers_along_the_worst_direction": {"median_speed_km_per_s": 1.8, "median_lifetime_ps": 12, "percent_of_heat_capacity_that_carries_half_the_heat": 0.92}, "frequency_below_which_heat_is_carried_cm-1": {"50%": 60, "90%": 181}, "percent_of_heat_by_frequency_cm-1": {"0 to 25": 13, "25 to 50": 30, "50 to 75": 23, "75 to 100": 12, "100 to 125": 3, "125 to 150": 4, "150 to 175": 4, "175 to 200": 3, "200 to 225": 2, "225 to 250": 1, "over 250": 4}, "percent_of_heat_by_branch": {"1": 21, "2": 32, "3": 27, "4": 2, "5": 3, "6": 4, "7 to 27": 12}, "modes_that_carry_the_most_heat": [{"branch": 3, "at": "q = (0, 0, 1/9)", "equivalent_wavevectors": 2, "frequency_cm-1": 34, "speed_km_per_s": 5.0, "lifetime_ps": 83, "percent_of_heat": 3.4}, {"branch": 2, "at": "q = (1/11, 0, 0)", "equivalent_wavevectors": 6, "frequency_cm-1": 19, "speed_km_per_s": 2.8, "lifetime_ps": 87, "percent_of_heat": 3.3}, {"branch": 3, "at": "q = (1/11, 0, 0)", "equivalent_wavevectors": 6, "frequency_cm-1": 26, "speed_km_per_s": 3.8, "lifetime_ps": 40, "percent_of_heat": 2.8}, {"branch": 3, "at": "q = (0, 1/11, 1/9)", "equivalent_wavevectors": 6, "frequency_cm-1": 44, "speed_km_per_s": 4.7, "lifetime_ps": 29, "percent_of_heat": 2.7}, {"branch": 2, "at": "q = (0, 0, 1/9)", "equivalent_wavevectors": 2, "frequency_cm-1": 19, "speed_km_per_s": 3.2, "lifetime_ps": 130, "percent_of_heat": 2.3}, {"branch": 3, "at": "q = (1/11, 1/11, 1/9)", "equivalent_wavevectors": 12, "frequency_cm-1": 60, "speed_km_per_s": 4.5, "lifetime_ps": 14, "percent_of_heat": 2.0}, {"branch": 3, "at": "q = (1/11, 0, 1/9)", "equivalent_wavevectors": 6, "frequency_cm-1": 44, "speed_km_per_s": 4.7, "lifetime_ps": 20, "percent_of_heat": 1.9}, {"branch": 2, "at": "q = (0, 1/11, 1/9)", "equivalent_wavevectors": 6, "frequency_cm-1": 25, "speed_km_per_s": 2.9, "lifetime_ps": 50, "percent_of_heat": 1.8}], "heat_capacity_weighted_anharmonic_linewidth_percent_of_frequency": 1.6, "cubic_forces_at_classical_thermal_displacements_percent_of_harmonic": 15, "four_phonon_percent_of_heat_carrying_phonons_scattering": 22, "tunnelling_percent_of_conductivity": 3}, "measured": ["Measured on GeO2 (P42/mnm): thermal conductivity 52.9 W/(m K) (film, 1100 nm, along c, 300 K, time-domain thermoreflectance)."], "structure": {"cell": {"a": 4.988, "c": 5.675}, "sites": [["Ge", "3a", 0.451, 0, "1/3"], ["O", "6c", 0.093, 0.6968, 0.4232]], "relaxed_in": "r²SCAN", "starting_structure": "a measured one from the Crystallography Open Database"}, "ground_state": {"method": "r²SCAN", "program": "dft", "energy_above_hull_meV_per_atom": 58, "magnetic_order": "none"}, "notes_on_the_results": {"notes": ["The conductivity would be 29% higher without four-phonon scattering, and 1% lower in the relaxation-time approximation.", "Our own correction for the longest sound waves, which phono3py's mesh samples poorly, gives 11% of the conductivity.", "A separate calculation of its harmonic spectrum, by frozen waves, found no imaginary mode at its own wavevectors.", "The remaining notes are on the crystal's structure and ground state.", "The crystal lies 58 meV per atom above another structure of this formula, one from the Materials Project in space group P4_2/mnm."]}, "run_times": {"this_property": ["Drawing of randomly displaced supercells: 2 s on 4 vCPUs (AMD EPYC).", "r²SCAN single point, 158 runs: from 13 s (27 atoms, 9 k-points) to 58 s (45 atoms, 9 k-points) on 4 vCPUs, summing to 81 min.", "r²SCAN single point, 4 runs (45 atoms, 12 k-points): 12 to 16 s each on 16 vCPUs (AMD EPYC), summing to 56 s.", "r²SCAN DFPT permittivity and Born charges with their ground state (9 atoms, 100 k-points, 144-point k-mesh for the field's response in a reduced basis): 2.1 min on 4 vCPUs (AMD EPYC).", "phono3py and FourPhonon, phonon Boltzmann transport with three-phonon scattering and randomly sampled four-phonon processes, after a fit of force constants to given forces (9 atoms, 1,089 three-phonon q-points): 3.7 min on 16 vCPUs (AMD EPYC).", "Together these used 6.8 vCPU-hours."]}}